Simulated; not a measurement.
{"formula": "Ba3Ir2O9", "space_group": "R-3c", "property": "infrared spectrum", "method": {"name": "r²SCAN, from the harmonic vibrations at Γ and the Born charges, with those charges from Berry phases, and with the electronic permittivity in HSE06", "program": "dft", "known_error": "In our tests of r²SCAN on 200 measured infrared and Raman lines of 41 crystals, half of the frequencies were within 1.6% and nine in ten within 7%, soft ones worst, but no intensity was compared with a measurement; none of those tests was on a magnet."}, "notes": ["In our tests HSE06's electronic permittivity was 5% below the measured one in MnO, and 7 to 25% below PBEsol+U's in four oxides.", "By symmetry, the optical modes are 6A1g + 14Eg, seen in Raman spectra alone; 7A2u + 13Eu, seen in infrared spectra alone; and 6A1u + 8A2g, seen in neither.", "Only a few kinds of bond are examined in naming a mode's motion, so it may also stretch others.", "The lines are at their harmonic, transverse frequencies. Stability away from Γ wasn't calculated. Intensities are areas, averaged over directions and for a mole of the formula as it's written. A relative one has the largest as 100, and is null where symmetry forbids the line. Brackets give the direction of the field that is absorbed. Only the main shares of the kinetic energy are given.", "The values leave out spin–orbit coupling.", "The remaining notes are on the crystal's structure and ground state.", "With spin–orbit coupling a gap in r²SCAN is usually too narrow, so it needn't be nearer the real one than the gap without.", "The magnetic orders were compared without spin–orbit coupling, which is strong on Ir, and can change which is lowest.", "r²SCAN can choose the wrong magnetic order, or give one to a crystal that really has none."], "caution": "The crystal's structure or ground state is in some doubt; see the notes after the results.", "values": {"infrared_active_lines": 20, "strongest_line_cm-1": 688, "its_intensity_km_per_mol": 2360, "total_intensity_km_per_mol": 8232, "highest_polar_longitudinal_frequency_cm-1": 749, "lines": [{"frequency_cm-1": 60, "symmetry": "Eg", "relative_intensity": null, "raman_active": true, "kinetic_energy": "Ba 97%"}, {"frequency_cm-1": 64, "symmetry": "A2g", "relative_intensity": null, "raman_active": false, "kinetic_energy": "Ir 63%, Ba 23%", "motion": "shifts Ir₂O₉ groups"}, {"frequency_cm-1": 64, "symmetry": "A2u (∥ c)", "relative_intensity": 5, "raman_active": false, "kinetic_energy": "Ba 65%, Ir 28%"}, {"frequency_cm-1": 74, "symmetry": "Eu (⊥ c)", "relative_intensity": 0, "raman_active": false, "kinetic_energy": "Ba 99%"}, {"frequency_cm-1": 82, "symmetry": "Eg", "relative_intensity": null, "raman_active": true, "kinetic_energy": "Ba 49%, Ir 41%"}, {"frequency_cm-1": 89, "symmetry": "A1g", "relative_intensity": null, "raman_active": true, "kinetic_energy": "Ba 99%"}, {"frequency_cm-1": 90, "symmetry": "A2g", "relative_intensity": null, "raman_active": false, "kinetic_energy": "Ba 82%"}, {"frequency_cm-1": 92, "symmetry": "Eu (⊥ c)", "relative_intensity": 0, "raman_active": false, "kinetic_energy": "Ba 71%, Ir 22%"}, {"frequency_cm-1": 94, "symmetry": "A2u (∥ c)", "relative_intensity": 5, "raman_active": false, "kinetic_energy": "Ba 90%"}, {"frequency_cm-1": 105, "symmetry": "Eg", "relative_intensity": null, "raman_active": true, "kinetic_energy": "Ba 67%, Ir 25%"}, {"frequency_cm-1": 112, "symmetry": "A2g", "relative_intensity": null, "raman_active": false, "kinetic_energy": "Ba 92%"}, {"frequency_cm-1": 114, "symmetry": "Eu (⊥ c)", "relative_intensity": 35, "raman_active": false, "kinetic_energy": "Ba 56%, Ir 31%"}, {"frequency_cm-1": 115, "symmetry": "A2g", "relative_intensity": null, "raman_active": false, "kinetic_energy": "O 98%", "motion": "turns Ir₂O₉ groups"}, {"frequency_cm-1": 116, "symmetry": "Eg", "relative_intensity": null, "raman_active": true, "kinetic_energy": "Ba 51%, Ir 38%"}, {"frequency_cm-1": 122, "symmetry": "A1u", "relative_intensity": null, "raman_active": false, "kinetic_energy": "Ba 100%"}, {"frequency_cm-1": 122, "symmetry": "Eu (⊥ c)", "relative_intensity": 0, "raman_active": false, "kinetic_energy": "Ir 44%, Ba 29%, O 26%", "motion": "turns Ir₂O₉ groups"}, {"frequency_cm-1": 132, "symmetry": "Eg", "relative_intensity": null, "raman_active": true, "kinetic_energy": "Ir 44%, Ba 35%, O 20%", "motion": "turns Ir₂O₉ groups"}, {"frequency_cm-1": 175, "symmetry": "A2u (∥ c)", "relative_intensity": 0, "raman_active": false, "kinetic_energy": "O 99%", "motion": "turns Ir₂O₉ groups"}, {"frequency_cm-1": 183, "symmetry": "A1u", "relative_intensity": null, "raman_active": false, "kinetic_energy": "Ir 77%, O 23%", "motion": "bends Ir₂O₉ groups"}, {"frequency_cm-1": 195, "symmetry": "A1g", "relative_intensity": null, "raman_active": true, "kinetic_energy": "Ir 83%, O 16%", "motion": "bends Ir₂O₉ groups"}, {"frequency_cm-1": 223, "symmetry": "Eg", "relative_intensity": null, "raman_active": true, "kinetic_energy": "O 100%", "motion": "bends Ir₂O₉ groups"}, {"frequency_cm-1": 228, "symmetry": "A1g", "relative_intensity": null, "raman_active": true, "kinetic_energy": "O 98%", "motion": "bends Ir₂O₉ groups"}, {"frequency_cm-1": 228, "symmetry": "Eu (⊥ c)", "relative_intensity": 8, "raman_active": false, "kinetic_energy": "O 98%", "motion": "bends Ir₂O₉ groups"}, {"frequency_cm-1": 249, "symmetry": "Eu (⊥ c)", "relative_intensity": 0, "raman_active": false, "kinetic_energy": "O 75%, Ir 24%", "motion": "bends Ir₂O₉ groups"}, {"frequency_cm-1": 250, "symmetry": "A1u", "relative_intensity": null, "raman_active": false, "kinetic_energy": "O 100%", "motion": "bends Ir₂O₉ groups"}, {"frequency_cm-1": 257, "symmetry": "Eg", "relative_intensity": null, "raman_active": true, "kinetic_energy": "O 86%", "motion": "bends Ir₂O₉ groups"}, {"frequency_cm-1": 279, "symmetry": "A2u (∥ c)", "relative_intensity": 0, "raman_active": false, "kinetic_energy": "O 100%", "motion": "bends Ir₂O₉ groups"}, {"frequency_cm-1": 293, "symmetry": "Eg", "relative_intensity": null, "raman_active": true, "kinetic_energy": "O 94%", "motion": "bends Ir₂O₉ groups"}, {"frequency_cm-1": 297, "symmetry": "A2g", "relative_intensity": null, "raman_active": false, "kinetic_energy": "O 100%", "motion": "bends Ir₂O₉ groups"}, {"frequency_cm-1": 300, "symmetry": "Eu (⊥ c)", "relative_intensity": 0, "raman_active": false, "kinetic_energy": "O 99%", "motion": "bends Ir₂O₉ groups"}, {"frequency_cm-1": 307, "symmetry": "Eg", "relative_intensity": null, "raman_active": true, "kinetic_energy": "O 98%", "motion": "bends Ir₂O₉ groups"}, {"frequency_cm-1": 318, "symmetry": "Eu (⊥ c)", "relative_intensity": 6, "raman_active": false, "kinetic_energy": "O 96%", "motion": "bends Ir₂O₉ groups"}, {"frequency_cm-1": 319, "symmetry": "A2u (∥ c)", "relative_intensity": 22, "raman_active": false, "kinetic_energy": "O 86%", "motion": "bends Ir₂O₉ groups"}, {"frequency_cm-1": 322, "symmetry": "A1u", "relative_intensity": null, "raman_active": false, "kinetic_energy": "O 85%, Ir 15%", "motion": "bends Ir₂O₉ groups"}, {"frequency_cm-1": 327, "symmetry": "A1g", "relative_intensity": null, "raman_active": true, "kinetic_energy": "O 95%", "motion": "bends Ir₂O₉ groups"}, {"frequency_cm-1": 336, "symmetry": "A2g", "relative_intensity": null, "raman_active": false, "kinetic_energy": "O 93%", "motion": "bends Ir₂O₉ groups"}, {"frequency_cm-1": 401, "symmetry": "Eu (⊥ c)", "relative_intensity": 20, "raman_active": false, "kinetic_energy": "O 92%", "motion": "bends Ir₂O₉ groups"}, {"frequency_cm-1": 404, "symmetry": "Eg", "relative_intensity": null, "raman_active": true, "kinetic_energy": "O 94%", "motion": "bends Ir₂O₉ groups"}, {"frequency_cm-1": 459, "symmetry": "Eu (⊥ c)", "relative_intensity": 0, "raman_active": false, "kinetic_energy": "O 100%", "motion": "stretches Ir–O antisymmetrically"}, {"frequency_cm-1": 461, "symmetry": "Eg", "relative_intensity": null, "raman_active": true, "kinetic_energy": "O 100%", "motion": "stretches Ir–O antisymmetrically"}, {"frequency_cm-1": 488, "symmetry": "A2u (∥ c)", "relative_intensity": 77, "raman_active": false, "kinetic_energy": "O 90%", "motion": "stretches Ir–O"}, {"frequency_cm-1": 497, "symmetry": "Eu (⊥ c)", "relative_intensity": 40, "raman_active": false, "kinetic_energy": "O 95%", "motion": "stretches Ir–O"}, {"frequency_cm-1": 502, "symmetry": "A2g", "relative_intensity": null, "raman_active": false, "kinetic_energy": "O 89%", "motion": "stretches Ir–O"}, {"frequency_cm-1": 506, "symmetry": "Eg", "relative_intensity": null, "raman_active": true, "kinetic_energy": "O 96%", "motion": "stretches Ir–O"}, {"frequency_cm-1": 534, "symmetry": "A1g", "relative_intensity": null, "raman_active": true, "kinetic_energy": "O 93%", "motion": "stretches Ir–O symmetrically"}, {"frequency_cm-1": 549, "symmetry": "A1u", "relative_intensity": null, "raman_active": false, "kinetic_energy": "O 96%", "motion": "stretches Ir–O symmetrically"}, {"frequency_cm-1": 678, "symmetry": "Eg", "relative_intensity": null, "raman_active": true, "kinetic_energy": "O 91%", "motion": "stretches Ir–O antisymmetrically"}, {"frequency_cm-1": 688, "symmetry": "Eu (⊥ c)", "relative_intensity": 100, "raman_active": false, "kinetic_energy": "O 91%", "motion": "stretches Ir–O antisymmetrically"}, {"frequency_cm-1": 689, "symmetry": "A2u (∥ c)", "relative_intensity": 19, "raman_active": false, "kinetic_energy": "O 98%", "motion": "stretches Ir–O symmetrically"}, {"frequency_cm-1": 708, "symmetry": "A2g", "relative_intensity": null, "raman_active": false, "kinetic_energy": "O 98%", "motion": "stretches Ir–O symmetrically"}, {"frequency_cm-1": 708, "symmetry": "Eg", "relative_intensity": null, "raman_active": true, "kinetic_energy": "O 91%", "motion": "stretches Ir–O antisymmetrically"}, {"frequency_cm-1": 711, "symmetry": "Eu (⊥ c)", "relative_intensity": 11, "raman_active": false, "kinetic_energy": "O 93%", "motion": "stretches Ir–O antisymmetrically"}, {"frequency_cm-1": 729, "symmetry": "A1u", "relative_intensity": null, "raman_active": false, "kinetic_energy": "O 97%", "motion": "stretches Ir–O symmetrically"}, {"frequency_cm-1": 754, "symmetry": "A1g", "relative_intensity": null, "raman_active": true, "kinetic_energy": "O 97%", "motion": "stretches Ir–O symmetrically"}]}, "structure": {"cell": {"a": 10.042, "c": 14.025}, "sites": [["Ba", "18e", 0.3361, 0, 0.25], ["Ir", "12c", 0, 0, 0.1498], ["O", "18e", 0.852, 0, 0.25], ["O", "36f", 0.0013, 0.1635, 0.4127]], "relaxed_in": "r²SCAN", "starting_structure": "a calculated one from the Alexandria database"}, "ground_state": {"method": "r²SCAN", "program": "dft", "energy_above_hull_meV_per_atom": 0, "magnetic_order": "antiferromagnetic"}, "notes_on_the_results": {"notes": ["The Born charges, as means over directions and each element's atoms, are 3.05 for Ba, 3.99 for Ir and −1.90 for O. A line's dipole needn't follow from the mean Born charges, since their principal values run from −3.06 to −1.12 for O.", "The remaining notes are on the crystal's structure and ground state.", "Without a U, the gap in r²SCAN of a compound with moments on an open d shell can be several times too narrow."]}, "run_times": {"this_property": ["r²SCAN finite-difference Γ-point phonons with their ground state (28 atoms, 54 k-points, spin-polarised): 28 min on 16 vCPUs (AMD EPYC).", "r²SCAN single point with Berry-phase polarisation, 15 runs (28 atoms, 5×5×5 k-mesh, spin-polarised): 1.9 to 5.2 min each on 16 vCPUs (AMD EPYC), summing to 67 min.", "HSE06 single point (28 atoms, 3×3×3 k-mesh, spin-polarised): 1.7 min on 16 vCPUs (AMD EPYC).", "HSE06 DFPT permittivity and Born charges with their ground state (28 atoms, 3×3×3 k-mesh, spin-polarised): 26 min on 32 vCPUs (AMD EPYC).", "Together these used 40 vCPU-hours."]}}